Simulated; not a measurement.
{"formula": "CaCu2Si", "space_group": "Cmcm", "property": "electric field gradients and quadrupole couplings", "method": {"name": "r²SCAN", "program": "dft", "known_error": "In our tests on 74 crystals, 83 quadrupole couplings of various elements lay typically 10% from the measured ones, and within 25% four times in five, though small ones can be far off."}, "notes": ["The gradients are for atoms at rest. Vzz is the tensor's principal value of largest size. A coupling is the size of eQVzz/h, for the isotope's tabulated quadrupole moment Q (Stone, IAEA, INDC(NDS)-0833, 2021)."], "caution": "Some of these results are doubtful; see the notes after them.", "values": {"sites": {"Ca": {"Vzz_1e21_V_per_m2": 2.58, "asymmetry": 0.47, "isotope": "43Ca", "quadrupole_coupling_size_MHz": 2.54, "highest_NQR_line_MHz": 0.532}, "Cu": {"Vzz_1e21_V_per_m2": 3.02, "asymmetry": 0.51, "Vzz_axis": "along b", "isotope": "63Cu", "quadrupole_coupling_size_MHz": 16.0, "highest_NQR_line_MHz": 8.36}, "Si": {"Vzz_1e21_V_per_m2": 1.33, "asymmetry": 0.06}}}, "structure": {"cell": {"a": 3.912, "b": 10.499, "c": 6.834}, "sites": [["Ca", "4c", 0, 0.0456, 0.25], ["Cu", "8f", 0, 0.3207, 0.0665], ["Si", "4c", 0, 0.7638, 0.25]], "relaxed_in": "r²SCAN", "starting_structure": "a calculated one from the Alexandria database"}, "ground_state": {"method": "r²SCAN", "program": "dft", "energy_above_hull_meV_per_atom": 51, "magnetic_order": "none"}, "notes_on_the_results": {"notes": ["By Löwdin's projections, Cu's d orbitals hold 9.71 electrons, and dxy + dx²−y² − (dxz + dyz)/2 − dz² is −0.07, with z along the axis of Vzz. These counts move charge from anions to cations, so they compare only between sites with like neighbours, and to about 0.03 electron. A positive imbalance makes Vzz more positive, but uneven p orbitals, which aren't counted, often outweigh it.", "At Ca and Si, a coarser mesh of k-points may change the gradient by up to a quarter, or by 0.04 × 10²¹ V/m² where it is small.", "The remaining notes are on the crystal's structure and ground state.", "The crystal lies 51 meV per atom above another structure of this formula, one from Alexandria in space group P6_3/mmc."]}, "run_times": {"this_property": ["r²SCAN single point with electric field gradients, 2 runs (8 atoms): 20 s (1,344 k-points) and 25 s (2,880 k-points) on 16 vCPUs (Intel Xeon).", "r²SCAN single point (8 atoms, 750 k-points): 52 s on 4 vCPUs (Intel Xeon).", "Together these used 15 vCPU-minutes."]}}